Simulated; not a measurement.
{"formula": "Rb2PbPuTe4", "space_group": "P2/m", "property": "orbital make-up of the electronic states", "method": {"name": "r²SCAN+rVV10, with Löwdin's projections of the states", "program": "our DFT code", "known_error": "In our tests on 61 crystals, our DFT code and VASP agreed within 0.05 eV on a centre and 1 point on a share nine times in ten, but another choice of orbitals often changes a share by 10 to 60% of itself, and typically moves a centre by 0.1 eV, or by 0.3 for an early metal's d and 0.7 for a metal's p."}, "notes": ["Our DFT code projects the states on free atoms' orbitals, made orthogonal by Löwdin's method, and our own script averages over energy, so counts and shares are approximate.", "A shell's centre is the mean energy of the middle 80% of its filled states, over all its element's atoms, and its marks are the means around their 10% and 90% points. Its count includes its share of the bonds, so a formally empty shell has one too.", "In reality the 5f states of Pu are much changed by spin–orbit coupling and by correlation, which are left out, so their figures are only a rough guide.", "The shares of the highest filled and the lowest empty state are means over any states that are degenerate with them. Those within 0.3 eV can differ, since a flatter band nearby can outweigh that state.", "The rest of the states lies in shells that aren't named, such as most elements' outer s, or in no orbital, as between the atoms. Most metals' empty p shells aren't projected on, so their neighbours' counts and shares take in part of that weight.", "The d shell of Pu is wide enough to take in part of the neighbours' states, so its weight in the filled states can be too high.", "These states are calculated without spin–orbit coupling, which would split Pb 6p, Rb 4p and Te 5p, and could mix or swap the make-up of the band edges.", "The remaining notes are on the crystal's structure and ground state.", "A partly filled 5f shell has several states in r²SCAN, and a calculation can end in one that is up to 0.1 eV per atom above the lowest, with another gap and another ranking of the magnetic orders.", "The ground state's two gaps alone don't show whether spin–orbit coupling has inverted the bands.", "Without spin–orbit coupling, the gap in r²SCAN+rVV10 of a compound of Pb, Bi or Po can be far wider than the real one, as it is in PbTe and Bi₂Te₃.", "r²SCAN+rVV10 can choose the wrong magnetic order, or give one to a crystal that really has none."], "caution": "The crystal's structure or ground state is in some doubt; see the notes after the results.", "structure": {"cell": {"a": 8.028, "b": 4.632, "c": 8.744, "beta": 107.52}, "sites": [["Rb", "1a", 0, 0, 0], ["Rb", "1e", 0.5, 0.5, 0], ["Pb", "1f", 0, 0.5, 0.5], ["Pu", "1g", 0.5, 0, 0.5], ["Te", "2m", 0.2531, 0, 0.7047], ["Te", "2n", 0.2798, 0.5, 0.2998]], "relaxed_in": "r²SCAN+rVV10", "starting_structure": "a calculated one from the Alexandria database"}, "values": {"filled_shells": {"Rb 4p": {"electrons_per_atom": 6.0, "centre_eV": -11.12, "lower_mark_eV": -11.4, "upper_mark_eV": -10.6}, "Pb 6s": {"electrons_per_atom": 1.9, "centre_eV": -6.99, "lower_mark_eV": -9.7, "upper_mark_eV": -1.4}, "Pb 6p": {"electrons_per_atom": 1.8, "centre_eV": null, "lower_mark_eV": null, "upper_mark_eV": -1.2}, "Pu 6d": {"electrons_per_atom": 2.3, "centre_eV": null, "lower_mark_eV": null, "upper_mark_eV": -0.9}, "Pu 5f": {"electrons_per_atom": 5.2, "centre_eV": -1.34, "lower_mark_eV": -1.9, "upper_mark_eV": -0.4}, "Te 5s": {"electrons_per_atom": 1.7, "centre_eV": -10.03, "lower_mark_eV": -10.9, "upper_mark_eV": -8.7}, "Te 5p": {"electrons_per_atom": 4.6, "centre_eV": -1.48, "lower_mark_eV": -2.8, "upper_mark_eV": -0.4}}, "shares_within_0.3_eV_of_the_valence_band_top_percent": {"Te 5p": 62, "Pu 5f": 21, "Pb 6s": 10, "Pu 6d": 4, "Pb 6p": 1, "the rest": 2}, "shares_within_0.3_eV_of_the_conduction_band_bottom_percent": {"Pu 5f": 71, "Te 5p": 24, "Pu 6d": 1, "Pb 6s": 1, "Pb 6p": 1, "the rest": 2}, "shares_of_the_highest_filled_state_percent": {"Te 5p": 56, "Pu 5f": 31, "Pb 6s": 11, "the rest": 2}, "shares_of_the_lowest_empty_state_percent": {"Pu 5f": 88, "Te 5p": 10, "the rest": 1}}, "ground_state": {"method": "r²SCAN+rVV10", "program": "our DFT code", "energy_above_hull_meV_per_atom": 29, "magnetic_order": "antiferromagnetic"}, "notes_on_the_results": {"notes": ["Part of Pb 6p lies far down, among the s bands, which pull its lower mark down to −9.4 eV, and can pull its centre too, which comes out at −2.89 eV, so neither is given as a value.", "Part of Pu 6d lies far down, among the s bands, which pull its lower mark down to −10.1 eV, and can pull its centre too, which comes out at −3.22 eV, so neither is given as a value.", "Energies are from the valence-band top, and states are counted down to −12 eV, or −17 for Rb 4p, Pb 6s, Pb 6p, Pu 6d, Te 5s and Te 5p. A shell may have gaps between its marks, so its centre is a mean and needn't be a level. Weight in a distant band can pull a mark far out, and the centre too.", "The highest energy at which Rb 4p holds most of the states is −10.73 eV, with no empty range between that and the next filled states.", "The remaining notes are on the crystal's structure and ground state.", "The ground state's moments on plutonium are the spins alone, without the orbital moments that spin–orbit coupling brings. The real moments on plutonium, and their order, may be quite different, or they may vanish."]}, "run_times": {"this_property": ["Our DFT code, r²SCAN+rVV10 single point with density of states (16 atoms, 63 k-points, 360-point k-mesh for the density of states, spin-polarised): 14 min on 16 vCPUs (Intel Xeon)."]}}